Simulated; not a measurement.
{"series": "Selective deposition: a molecule's loss from a layer of SiMe₂(nBu)(NMe₂) [butyl(dimethylamino)dimethylsilane] on amorphous SiO₂ with 4.1 OH per nm², by each co-reactant", "what_changes": "the co-reactant", "about": "These values are gathered from the members' own records, and the series may have further members that aren't given here. A pair of members is compared in the methods that have both. The methods disagree on it if two put it in opposite orders, each by more than any stated margin, and it's otherwise too close to tell if one is within that margin. Signs are counted likewise. A percentage is null where the mean size is within the margin. Agreement between methods doesn't show that they're right.", "quantities": [{"quantity": "the energy of the fastest reaction's top, from the reactants, in eV", "methods_and_checks": ["Each member is the first loss from one small, full layer, of a molecule from its better-held half (or of the nearest pairs, for a disulfide). A molecule's going back as it came is left out of the losses by heat. Which sorts were searched depends on what lies near those molecules, such as a proton of the face's, so a difference between members may be their packings' doing. A lower path, or another reaction altogether, may exist. Plane-wave PAW DFT on slabs in the DFT code. Learned potentials proposed the structures, r²SCAN+rVV10 converged them, and any other method is a single point on those. Energies have no zero-point terms. The fastest of the searched reactions is taken for each member, by transition-state theory at 250 °C and 10 Pa, so its sort can change along the series. No rate can exceed the gas's collisions with a site. A star marks what is bound to the surface, and an amorphous face is one small patch, whose sites may not be typical. A product can fall back until its by-product leaves, or until a further step uses it up, which is assumed to take a second. An H atom that splits off an arriving molecule on a metal is assumed not to return. This method's transition states missed our check against measurements: r²SCAN+rVV10 put 18 of 19, mostly of small molecules on silicon and metals, lower against the gas than experiments do, and was off by 0.38 eV on average (76% of their mean size, or 3.7 decades in a rate at 250 °C), and rev-vdW-DF2 by 0.30 eV (59%). A second check judged r²SCAN+rVV10's mean errors by pass marks that we fixed beforehand. Its measurements are mostly of small molecules, and its desorptions mostly of weakly bound ones, near 200 K. The 55 free-energy barriers to desorption from metals were 22% off, mostly too high, which passes, but is no better than guessing one value for all (rev-vdW-DF2 was 30% off, mostly too low, and misses). Without Au and Ag r²SCAN+rVV10's error is 32%, which would miss. The 31 on bare oxides and graphite were 18% off, which passes (rev-vdW-DF2 was 29% off, and misses). The 20 prefactors of desorption were 1.5 decades off, mostly too high, which only just passes, but is no better than guessing one value for all. The 16 free-energy barriers to a first reaction on metals were 26% off, mostly too low, which misses (rev-vdW-DF2 was 26% off, mostly too low, and misses). The 14 free-energy barriers to a layer's decomposition on metals were 51% off, mostly too high, which misses, and is no better than guessing one value for all (rev-vdW-DF2 was 50% off, and misses). The worst was four times too high, in a perfect layer that left its fragments no free site, and 3 more layers gave no value. The 10 chances that a precursor reacts at a collision were 4.2 decades off, too high in 8, which misses, and is no better than guessing one value for all (rev-vdW-DF2 was 4.0 decades off, too high in 8, and misses). About half of those references are our estimates from the dose that saturates a face, whereas the calculation is for its best site. The 12 chances that H₂ or CH₄ reacts at a collision with a metal were 1.6 decades off, too high in 12, which passes (rev-vdW-DF2 was 1.0 decades off, too high in 10, and passes). The 43 full layers' densities were 27% off, which misses. On metals the outcome was right for 42 of 43 molecules that react on heating, and 18 of 27 that leave whole, which misses. Another 5 of its slowest cases hadn't ended. No rate was checked for a precursor of Mo, Ru or Hf, on a native oxide, or for any precursor on a layer. These are calculated steps on ideal slabs, and no forecast of whether or where a film grows, even where the methods agree. A rule that we built on such steps called 22 of 50 published cases of selective deposition rightly (44%), where always saying “no selectivity” gets 25."], "members": [{"member": "H₂ [hydrogen]", "note": "C₆H₁₅Si* + H₂ → C₆H₁₆Si + H*.", "r²SCAN+rVV10": 2.49, "rev-vdW-DF2": 2.4, "optB88-vdW": 2.44, "HSE06-D3(BJ)": 2.49, "ωB97M-V": 2.62}, {"member": "H₂O [water]", "note": "C₆H₁₅Si* + H₂O → C₆H₁₆OSi + H*. A stretch of its way has no located saddle, and a higher one may lie there.", "r²SCAN+rVV10": 0.9, "rev-vdW-DF2": 0.89, "optB88-vdW": 0.86, "HSE06-D3(BJ)": 1.04, "ωB97M-V": 0.95}], "agreement": {"margin": 0.03, "all methods": {"on_each_member's_sign": {"agree": 2, "disagree": 0}, "on_each_pair's_order": {"agree": 1, "disagree": 0}}, "rev-vdW-DF2 against r²SCAN+rVV10": {"on_each_member's_sign": {"agree": 2, "disagree": 0}, "on_each_pair's_order": {"agree": 1, "disagree": 0}, "mean_difference": -0.05, "mean_absolute_difference_as_percent_of_the_mean_size": 2.9, "mean_absolute_difference_in_changes_between_members_as_percent_of_their_mean_size": 5.0}, "optB88-vdW against r²SCAN+rVV10": {"on_each_member's_sign": {"agree": 2, "disagree": 0}, "on_each_pair's_order": {"agree": 1, "disagree": 0}, "mean_difference": -0.045, "mean_absolute_difference_as_percent_of_the_mean_size": 2.7, "mean_absolute_difference_in_changes_between_members_as_percent_of_their_mean_size": 0.6}, "HSE06-D3(BJ) against r²SCAN+rVV10": {"on_each_member's_sign": {"agree": 2, "disagree": 0}, "on_each_pair's_order": {"agree": 1, "disagree": 0}, "mean_difference": 0.07, "mean_absolute_difference_as_percent_of_the_mean_size": 4.1, "mean_absolute_difference_in_changes_between_members_as_percent_of_their_mean_size": 8.8}, "ωB97M-V against r²SCAN+rVV10": {"on_each_member's_sign": {"agree": 2, "disagree": 0}, "on_each_pair's_order": {"agree": 1, "disagree": 0}, "mean_difference": 0.09, "mean_absolute_difference_as_percent_of_the_mean_size": 5.3, "mean_absolute_difference_in_changes_between_members_as_percent_of_their_mean_size": 5.0}}}, {"quantity": "the fastest reaction's barrier from the bound molecule, in eV", "methods_and_checks": ["Each member is the first loss from one small, full layer, of a molecule from its better-held half (or of the nearest pairs, for a disulfide). A molecule's going back as it came is left out of the losses by heat. Which sorts were searched depends on what lies near those molecules, such as a proton of the face's, so a difference between members may be their packings' doing. A lower path, or another reaction altogether, may exist. Plane-wave PAW DFT on slabs in the DFT code. Learned potentials proposed the structures, r²SCAN+rVV10 converged them, and any other method is a single point on those. Energies have no zero-point terms. The fastest of the searched reactions is taken for each member, by transition-state theory at 250 °C and 10 Pa, so its sort can change along the series. No rate can exceed the gas's collisions with a site. A star marks what is bound to the surface, and an amorphous face is one small patch, whose sites may not be typical. A product can fall back until its by-product leaves, or until a further step uses it up, which is assumed to take a second. An H atom that splits off an arriving molecule on a metal is assumed not to return. This method's transition states missed our check against measurements: r²SCAN+rVV10 put 18 of 19, mostly of small molecules on silicon and metals, lower against the gas than experiments do, and was off by 0.38 eV on average (76% of their mean size, or 3.7 decades in a rate at 250 °C), and rev-vdW-DF2 by 0.30 eV (59%). A second check judged r²SCAN+rVV10's mean errors by pass marks that we fixed beforehand. Its measurements are mostly of small molecules, and its desorptions mostly of weakly bound ones, near 200 K. The 55 free-energy barriers to desorption from metals were 22% off, mostly too high, which passes, but is no better than guessing one value for all (rev-vdW-DF2 was 30% off, mostly too low, and misses). Without Au and Ag r²SCAN+rVV10's error is 32%, which would miss. The 31 on bare oxides and graphite were 18% off, which passes (rev-vdW-DF2 was 29% off, and misses). The 20 prefactors of desorption were 1.5 decades off, mostly too high, which only just passes, but is no better than guessing one value for all. The 16 free-energy barriers to a first reaction on metals were 26% off, mostly too low, which misses (rev-vdW-DF2 was 26% off, mostly too low, and misses). The 14 free-energy barriers to a layer's decomposition on metals were 51% off, mostly too high, which misses, and is no better than guessing one value for all (rev-vdW-DF2 was 50% off, and misses). The worst was four times too high, in a perfect layer that left its fragments no free site, and 3 more layers gave no value. The 10 chances that a precursor reacts at a collision were 4.2 decades off, too high in 8, which misses, and is no better than guessing one value for all (rev-vdW-DF2 was 4.0 decades off, too high in 8, and misses). About half of those references are our estimates from the dose that saturates a face, whereas the calculation is for its best site. The 12 chances that H₂ or CH₄ reacts at a collision with a metal were 1.6 decades off, too high in 12, which passes (rev-vdW-DF2 was 1.0 decades off, too high in 10, and passes). The 43 full layers' densities were 27% off, which misses. On metals the outcome was right for 42 of 43 molecules that react on heating, and 18 of 27 that leave whole, which misses. Another 5 of its slowest cases hadn't ended. No rate was checked for a precursor of Mo, Ru or Hf, on a native oxide, or for any precursor on a layer. These are calculated steps on ideal slabs, and no forecast of whether or where a film grows, even where the methods agree. A rule that we built on such steps called 22 of 50 published cases of selective deposition rightly (44%), where always saying “no selectivity” gets 25."], "members": [{"member": "H₂ [hydrogen]", "note": "C₆H₁₅Si* + H₂ → C₆H₁₆Si + H*.", "r²SCAN+rVV10": 2.53, "rev-vdW-DF2": 2.42, "optB88-vdW": 2.51, "HSE06-D3(BJ)": 2.53, "ωB97M-V": 2.69}, {"member": "H₂O [water]", "note": "C₆H₁₅Si* + H₂O → C₆H₁₆OSi + H*. A stretch of its way has no located saddle, and a higher one may lie there.", "r²SCAN+rVV10": 1.45, "rev-vdW-DF2": 1.32, "optB88-vdW": 1.35, "HSE06-D3(BJ)": 1.45, "ωB97M-V": 1.43}], "agreement": {"margin": 0.03, "all methods": {"on_each_member's_sign": {"agree": 2, "disagree": 0}, "on_each_pair's_order": {"agree": 1, "disagree": 0}}, "rev-vdW-DF2 against r²SCAN+rVV10": {"on_each_member's_sign": {"agree": 2, "disagree": 0}, "on_each_pair's_order": {"agree": 1, "disagree": 0}, "mean_difference": -0.12, "mean_absolute_difference_as_percent_of_the_mean_size": 6.0, "mean_absolute_difference_in_changes_between_members_as_percent_of_their_mean_size": 1.9}, "optB88-vdW against r²SCAN+rVV10": {"on_each_member's_sign": {"agree": 2, "disagree": 0}, "on_each_pair's_order": {"agree": 1, "disagree": 0}, "mean_difference": -0.06, "mean_absolute_difference_as_percent_of_the_mean_size": 3.0, "mean_absolute_difference_in_changes_between_members_as_percent_of_their_mean_size": 7.4}, "HSE06-D3(BJ) against r²SCAN+rVV10": {"on_each_member's_sign": {"agree": 2, "disagree": 0}, "on_each_pair's_order": {"agree": 1, "disagree": 0}, "mean_difference": 0.0, "mean_absolute_difference_as_percent_of_the_mean_size": 0.0, "mean_absolute_difference_in_changes_between_members_as_percent_of_their_mean_size": 0.0}, "ωB97M-V against r²SCAN+rVV10": {"on_each_member's_sign": {"agree": 2, "disagree": 0}, "on_each_pair's_order": {"agree": 1, "disagree": 0}, "mean_difference": 0.07, "mean_absolute_difference_as_percent_of_the_mean_size": 4.5, "mean_absolute_difference_in_changes_between_members_as_percent_of_their_mean_size": 16.7}}}, {"quantity": "the fastest reaction's effective free-energy barrier G at 250 °C and 10 Pa, in eV, such that its rate for a site is (kT/h) exp(−G/kT)", "methods_and_checks": ["Each member is the first loss from one small, full layer, of a molecule from its better-held half (or of the nearest pairs, for a disulfide). A molecule's going back as it came is left out of the losses by heat. Which sorts were searched depends on what lies near those molecules, such as a proton of the face's, so a difference between members may be their packings' doing. A lower path, or another reaction altogether, may exist. Plane-wave PAW DFT on slabs in the DFT code. Learned potentials proposed the structures, r²SCAN+rVV10 converged them, and any other method is a single point on those. Energies have no zero-point terms. The fastest of the searched reactions is taken for each member, by transition-state theory at 250 °C and 10 Pa, so its sort can change along the series. No rate can exceed the gas's collisions with a site. A star marks what is bound to the surface, and an amorphous face is one small patch, whose sites may not be typical. A product can fall back until its by-product leaves, or until a further step uses it up, which is assumed to take a second. An H atom that splits off an arriving molecule on a metal is assumed not to return. This method's transition states missed our check against measurements: r²SCAN+rVV10 put 18 of 19, mostly of small molecules on silicon and metals, lower against the gas than experiments do, and was off by 0.38 eV on average (76% of their mean size, or 3.7 decades in a rate at 250 °C), and rev-vdW-DF2 by 0.30 eV (59%). A second check judged r²SCAN+rVV10's mean errors by pass marks that we fixed beforehand. Its measurements are mostly of small molecules, and its desorptions mostly of weakly bound ones, near 200 K. The 55 free-energy barriers to desorption from metals were 22% off, mostly too high, which passes, but is no better than guessing one value for all (rev-vdW-DF2 was 30% off, mostly too low, and misses). Without Au and Ag r²SCAN+rVV10's error is 32%, which would miss. The 31 on bare oxides and graphite were 18% off, which passes (rev-vdW-DF2 was 29% off, and misses). The 20 prefactors of desorption were 1.5 decades off, mostly too high, which only just passes, but is no better than guessing one value for all. The 16 free-energy barriers to a first reaction on metals were 26% off, mostly too low, which misses (rev-vdW-DF2 was 26% off, mostly too low, and misses). The 14 free-energy barriers to a layer's decomposition on metals were 51% off, mostly too high, which misses, and is no better than guessing one value for all (rev-vdW-DF2 was 50% off, and misses). The worst was four times too high, in a perfect layer that left its fragments no free site, and 3 more layers gave no value. The 10 chances that a precursor reacts at a collision were 4.2 decades off, too high in 8, which misses, and is no better than guessing one value for all (rev-vdW-DF2 was 4.0 decades off, too high in 8, and misses). About half of those references are our estimates from the dose that saturates a face, whereas the calculation is for its best site. The 12 chances that H₂ or CH₄ reacts at a collision with a metal were 1.6 decades off, too high in 12, which passes (rev-vdW-DF2 was 1.0 decades off, too high in 10, and passes). The 43 full layers' densities were 27% off, which misses. On metals the outcome was right for 42 of 43 molecules that react on heating, and 18 of 27 that leave whole, which misses. Another 5 of its slowest cases hadn't ended. No rate was checked for a precursor of Mo, Ru or Hf, on a native oxide, or for any precursor on a layer. These are calculated steps on ideal slabs, and no forecast of whether or where a film grows, even where the methods agree. A rule that we built on such steps called 22 of 50 published cases of selective deposition rightly (44%), where always saying “no selectivity” gets 25."], "members": [{"member": "H₂ [hydrogen]", "note": "C₆H₁₅Si* + H₂ → C₆H₁₆Si + H*. In r²SCAN+rVV10 that rate is 10^-22.5 s⁻¹.", "r²SCAN+rVV10": 3.69, "rev-vdW-DF2": 3.59, "optB88-vdW": 3.63, "HSE06-D3(BJ)": 3.69, "ωB97M-V": 3.81}, {"member": "H₂O [water]", "note": "C₆H₁₅Si* + H₂O → C₆H₁₆OSi + H*. A stretch of its way has no located saddle, and a higher one may lie there. In r²SCAN+rVV10 that rate is 10^-9.4 s⁻¹.", "r²SCAN+rVV10": 2.33, "rev-vdW-DF2": 2.31, "optB88-vdW": 2.29, "HSE06-D3(BJ)": 2.47, "ωB97M-V": 2.38}], "agreement": {"margin": 0.05, "all methods": {"on_each_member's_sign": {"agree": 2, "disagree": 0}, "on_each_pair's_order": {"agree": 1, "disagree": 0}}, "rev-vdW-DF2 against r²SCAN+rVV10": {"on_each_member's_sign": {"agree": 2, "disagree": 0}, "on_each_pair's_order": {"agree": 1, "disagree": 0}, "mean_difference": -0.06, "mean_absolute_difference_as_percent_of_the_mean_size": 2.0, "mean_absolute_difference_in_changes_between_members_as_percent_of_their_mean_size": 5.9}, "optB88-vdW against r²SCAN+rVV10": {"on_each_member's_sign": {"agree": 2, "disagree": 0}, "on_each_pair's_order": {"agree": 1, "disagree": 0}, "mean_difference": -0.05, "mean_absolute_difference_as_percent_of_the_mean_size": 1.7, "mean_absolute_difference_in_changes_between_members_as_percent_of_their_mean_size": 1.5}, "HSE06-D3(BJ) against r²SCAN+rVV10": {"on_each_member's_sign": {"agree": 2, "disagree": 0}, "on_each_pair's_order": {"agree": 1, "disagree": 0}, "mean_difference": 0.07, "mean_absolute_difference_as_percent_of_the_mean_size": 2.3, "mean_absolute_difference_in_changes_between_members_as_percent_of_their_mean_size": 10.3}, "ωB97M-V against r²SCAN+rVV10": {"on_each_member's_sign": {"agree": 2, "disagree": 0}, "on_each_pair's_order": {"agree": 1, "disagree": 0}, "mean_difference": 0.085, "mean_absolute_difference_as_percent_of_the_mean_size": 2.8, "mean_absolute_difference_in_changes_between_members_as_percent_of_their_mean_size": 5.1}}}]}